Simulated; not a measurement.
{"fragment": "SiHCH3", "formula": "SiCH4", "face": "C49-TiSi₂(021)", "about": "Part of a network of reactions for the thermal atomic layer deposition of TiSi2 on itself. The slab was cut from the crystal at rev-vdW-DF2's lattice (a = 3.537, b = 13.585, c = 3.572 Å), and is 8.6 Å thick, with its lowest 56% of atoms held and Si outermost. In rev-vdW-DF2 it had the lowest surface energy, by only 0.1%, of 34 endings of 9 low-index faces that aren't polar, each in its smallest cell, at chemical potentials midway between those of the film's equilibria with its two neighbouring solids. In rev-vdW-DF2's tests of this slab with Cl, CO and an adatom, a finer k-mesh than the energies' moved an energy of adsorption by up to 0.010 eV (0.7%), a wider cell (where the site was the same) by 0.01 eV (0.8%), and more held layers by 0.04 eV (3.3%), where the percentages are of those energies' mean size. By rev-vdW-DF2's static energies this ending would take up more Si even at the film's Si-poor limit, so a lone fragment here binds to a face that would probably be partly covered. The solid TiSi2 of a cycle's reactions is the usual form, against which this one's static energy is -0.015 eV an atom in rev-vdW-DF2. The film is taken to be this form of the crystal, though it may grow in another, or be amorphous.", "method": "Plane-wave PAW DFT. rev-vdW-DF2 made the structures and vibrations, from starts that learned potentials proposed, and r²SCAN+rVV10, optB88-vdW and RPBE are single points on those structures. optB88-vdW is close kin to rev-vdW-DF2, so their agreement shows little, and RPBE has no dispersion, so it binds large fragments too weakly. A star marks what is adsorbed. Each fragment is alone in its cell on a clean face, where a film that grows is crowded and rough. Energies are electronic, with no zero-point energy unless they say so. The slab is Ti30Si60, with its lowest 50 atoms held, in a cell of 1.36 nm² by 25 Å, with a dipole correction. Its k-mesh is 2×2 shifted for structures and 3×3 for energies, which are extrapolated from a Gaussian smearing of 0.2 eV. Each energy had a search for lower electronic states. rev-vdW-DF2's also tested for a magnet, and the other methods have spin only where it found one. Free molecules and solids were relaxed in rev-vdW-DF2 too, in cells and meshes of their own, and each method has one cutoff for them and the slab. Atoms count as bonded within 1.22 times the sum of their covalent radii plus 0.1 Å, and hollows of different stacking aren't told apart. Wavenumbers are with the slab held still, so by the reduced mass the stretch of a bond to one of its atoms is too low, by up to about half where that atom is much the lighter.", "search": "The learned potential PET-MAD relaxed 40 starts, which were made by docking it at random sites. It then tried 16 changes to the lowest. Another learned potential relaxed 96 more starts. DFT relaxed 5 of the proposed structures.", "known_errors": ["Against 9 binding energies of H, O and small molecules on Ru, Rh and Ir, derived from measurements, the mean absolute error was 0.33 eV (29% of the mean size) in rev-vdW-DF2, 0.49 (43%) in r²SCAN+rVV10, 0.33 (29%) in optB88-vdW and 0.29 (25%) in RPBE. In rev-vdW-DF2, all of them were too strong. RPBE's error is mostly that of NH₃ and two alkanes, which it binds too weakly or not at all. In rev-vdW-DF2, 7 differences between them of over 0.2 eV (0.61 on average) were 25% off, and 100% had the right sign. So rev-vdW-DF2 missed our pass mark (0.2 eV and 25%, with differences under 50% off and 85% right in sign). Trends between faces are barely tested. No measured case had a halogen, a precursor or a large ligand, or was on Mo or a compound.", "A random 75 early fragments were searched again, about three times as hard and from another seed. In rev-vdW-DF2 that found a state over 0.1 eV lower (3% of a mean formation energy) in 6 of them, by at most 0.8 eV. The larger ones among them had had about 50 to 65 starts on PET-MAD, where later ones have 112."], "first_starts_that_became_something_else_on_PET-MAD": {"SiCH3* + H*": 1}, "formation_energy_eV": {"reaction": "CH4(g) + SiH4(g) → SiHCH3* + 2 H2(g)", "rev-vdW-DF2": -0.47, "r²SCAN+rVV10": -0.57, "optB88-vdW": -0.36, "RPBE": 0.15, "range": "0.72 eV, 186% of their mean size (0.21 eV without RPBE)", "signs": "differ, but only by RPBE's"}, "in_rev-vdW-DF2": {"bonded": "Si to 2 Si and 2 Ti; H to 1 Ti", "bonds_to_the_slab_Å": {"Si5–Si(s)": [2.28, 2.31], "Si5–Ti(s)": [2.74, 3.03], "H6–Ti(s)": [1.91]}, "own_bonds_Å": {"C1–H2": 1.1, "C1–H3": 1.1, "C1–H4": 1.1, "C1–Si5": 1.88, "Si5–H6": 1.63}, "bader_charge_e": -0.1, "bader_charges_e": {"C1": -0.7, "H2": 0.04, "H3": 0.04, "H4": 0.04, "Si5": 1.09, "H6": -0.6}, "work_function_eV": {"clean": 4.95, "with_it": 4.49}, "d_band_centre_of_the_bonded_atoms_when_clean_eV": 1.01, "largest_move_of_a_slab_atom_Å": 0.29, "wavenumbers_cm-1": "70 109 121 176 225 336 521 687 752 761 1220 1242 1374 1397 1400 2950 3035 3038", "poses_and_their_eV_above_it_on_the_structures_mesh": [["Si to 2 Si and 2 Ti; H to 1 Ti", 0.0], ["Si to 3 Si and 2 Ti; H to 1 Ti", 0.04], ["Si to 2 Si", 0.13]], "structure_Å": "C1 0.00 0.00 2.86; H2 0.20 1.05 3.12; H3 0.83 -0.62 3.24; H4 -0.94 -0.32 3.34; Si5 -0.13 -0.19 1.00; H6 -1.37 0.81 0.67; Ti(s) 1.19 -1.70 -1.27; Ti(s) -1.51 0.63 -1.22; Si(s) 1.29 0.96 -0.37; Si(s) -1.26 -2.00 0.11"}, "run_times": ["a search for a fragment's poses with the learned potential PET-MAD (96 atoms): 191 s on 16 vCPUs (Intel Xeon).", "relaxations with a learned potential, and not DFT (96 atoms): 9 s on one shared H100.", "rev-vdW-DF2 relaxation of a slab, 6 runs (90 to 96 atoms): 52 to 677 s each on 16 vCPUs (AMD EPYC, Intel Xeon).", "rev-vdW-DF2 single point on a slab, with a search for lower electronic states, 4 runs (90 to 96 atoms): 31 to 625 s each on 16 vCPUs (AMD EPYC, Intel Xeon).", "r²SCAN+rVV10 single point on a slab, with a search for lower electronic states, 2 runs (90 to 96 atoms): 119 to 218 s each on 16 vCPUs (AMD EPYC, Intel Xeon).", "optB88-vdW single point on a slab, with a search for lower electronic states, 2 runs (90 to 96 atoms): 33 to 169 s each on 16 vCPUs (AMD EPYC, Intel Xeon).", "RPBE single point on a slab, with a search for lower electronic states, 2 runs (90 to 96 atoms): 44 to 64 s each on 16 vCPUs (AMD EPYC).", "rev-vdW-DF2 force constants of an adsorbate by finite differences in the DFT code (96 atoms): 1,060 s on 16 vCPUs (Intel Xeon)."]}